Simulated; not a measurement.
{"fragment": "SiN", "formula": "SiN", "face": "Ir(211)", "about": "Part of a survey of atoms and small clusters of C, B, Si and P, some with N or O, which a precursor or co-reactant might leave in the thermal atomic layer deposition of Ir on itself. The slab was cut from the crystal at rev-vdW-DF2's lattice (a = 3.859 Å), and is 8.5 Å thick, with its lowest 50% of atoms held. It has (111) terraces three atoms wide, between (100) steps. In rev-vdW-DF2's tests of this slab with Cl, CO and an adatom, a finer k-mesh than the energies' moved an energy of adsorption by up to 0.008 eV (0.4%), a wider cell (where the site was the same) by 0.009 eV (0.5%), and more held layers by 0.02 eV (1.2%), where the percentages are of those energies' mean size.", "method": "Plane-wave PAW DFT. rev-vdW-DF2 made the structures and vibrations, from starts that learned potentials proposed, and r²SCAN+rVV10, optB88-vdW and RPBE are single points on those structures. optB88-vdW is close kin to rev-vdW-DF2, so their agreement shows little, and RPBE has no dispersion, so it binds large fragments too weakly. A star marks what is adsorbed. Each fragment is alone in its cell on a clean face, where a film that grows is crowded and rough. Energies are electronic, with no zero-point energy unless they say so. The slab is Ir72, with its lowest 36 atoms held, in a cell of 1.09 nm² by 22.5 Å, with a dipole correction. Its k-mesh is 2×2 shifted for structures and 3×3 shifted for energies, which are extrapolated from a Gaussian smearing of 0.2 eV. Each energy had a search for lower electronic states. rev-vdW-DF2's also tested for a magnet, and the other methods have spin only where it found one. Free molecules and solids were relaxed in rev-vdW-DF2 too, in cells and meshes of their own, and each method has one cutoff for them and the slab. Atoms count as bonded within 1.22 times the sum of their covalent radii plus 0.1 Å, and hollows of different stacking aren't told apart. Wavenumbers are with the slab held still, so by the reduced mass the stretch of a bond to one of its atoms is too low, by up to about half where that atom is much the lighter.", "search": "The learned potential PET-MAD relaxed 40 starts, which were made by docking it at random sites. It then tried 16 changes to the lowest. Another learned potential relaxed 48 more starts. DFT relaxed 2 of the proposed structures.", "known_errors": ["Against 9 binding energies of H, O and small molecules on Ru, Rh and Ir, derived from measurements, the mean absolute error was 0.33 eV (29% of the mean size) in rev-vdW-DF2, 0.49 (43%) in r²SCAN+rVV10, 0.33 (29%) in optB88-vdW and 0.29 (25%) in RPBE. In rev-vdW-DF2, all of them were too strong. RPBE's error is mostly that of NH₃ and two alkanes, which it binds too weakly or not at all. In rev-vdW-DF2, 7 differences between them of over 0.2 eV (0.61 on average) were 25% off, and 100% had the right sign. So rev-vdW-DF2 missed our pass mark (0.2 eV and 25%, with differences under 50% off and 85% right in sign). Trends between faces are barely tested. No measured case had a halogen, a precursor or a large ligand, or was on Mo or a compound.", "No measured case had B, Si, P, a bare cluster or a C–C scission, and the error in an energy of formation grows with each atom.", "A random 75 early fragments were searched again, about three times as hard and from another seed. In rev-vdW-DF2 that found a state over 0.1 eV lower (3% of a mean formation energy) in 6 of them, by at most 0.8 eV. The larger ones among them had had about 50 to 65 starts on PET-MAD, where later ones have 112."], "formation_energy_eV": {"reaction": "NH3(g) + SiH4(g) → SiN* + 3.5 H2(g)", "rev-vdW-DF2": -1.67, "r²SCAN+rVV10": -1.83, "optB88-vdW": -1.52, "RPBE": -0.92, "range": "0.91 eV, 61% of their mean size (0.31 eV without RPBE)", "signs": "agree"}, "in_rev-vdW-DF2": {"bonded": "N to 2 Ir; Si to 5 Ir", "bonds_to_the_slab_Å": {"N1–Ir(s)": [1.99, 1.99], "Si2–Ir(s)": [2.38, 2.39, 2.39, 2.87, 2.87]}, "own_bonds_Å": {"N1–Si2": 1.78}, "bader_charge_e": 0.31, "bader_charges_e": {"N1": -1.29, "Si2": 1.59}, "work_function_eV": {"clean": 5.53, "with_it": 5.48}, "d_band_centre_of_the_bonded_atoms_when_clean_eV": -2.1, "largest_move_of_a_slab_atom_Å": 0.15, "wavenumbers_cm-1": "217 238 310 401 457 658", "poses_and_their_eV_above_it_on_the_structures_mesh": [["N to 2 Ir; Si to 5 Ir", 0.0], ["N to 3 Ir; Si to 2 Ir", 0.58]], "structure_Å": "N1 0.00 0.00 1.22; Si2 1.04 1.27 0.53; Ir(s) -1.62 0.28 0.10; Ir(s) 0.60 -1.53 0.10; Ir(s) -0.16 2.05 -1.38; Ir(s) 2.04 0.25 -1.38; Ir(s) 2.37 2.90 -0.58"}, "run_times": ["a search for a fragment's poses with the learned potential PET-MAD (74 atoms): 145 s on 16 vCPUs (AMD EPYC).", "relaxations with a learned potential, and not DFT (74 atoms): 4 s on one shared H100.", "rev-vdW-DF2 relaxation of a slab, 3 runs (72 to 74 atoms): 37 to 203 s each on 16 vCPUs (AMD EPYC, Intel Xeon).", "rev-vdW-DF2 single point on a slab, with a search for lower electronic states, 3 runs (72 to 74 atoms): 26 to 534 s each on 16 vCPUs (AMD EPYC, Intel Xeon).", "r²SCAN+rVV10 single point on a slab, with a search for lower electronic states, 2 runs (72 to 74 atoms): 165 to 241 s each on 16 vCPUs (AMD EPYC).", "optB88-vdW single point on a slab, with a search for lower electronic states, 2 runs (72 to 74 atoms): 40 to 60 s each on 16 vCPUs (AMD EPYC).", "RPBE single point on a slab, with a search for lower electronic states, 2 runs (72 to 74 atoms): 35 to 47 s each on 16 vCPUs (AMD EPYC).", "rev-vdW-DF2 force constants of an adsorbate by finite differences in the DFT code (74 atoms): 194 s on 16 vCPUs (AMD EPYC)."]}